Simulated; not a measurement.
{"material": "Mg₂Cu on Si(111)", "family": "metallic compounds on silicon and germanium", "design": {"semiconductor": "Si", "face": "(111)", "contact": "Mg2Cu"}, "name": "Mg₂Cu on Si(111)", "semiconductor": "Si", "semiconductor_face": "(111)", "contact": "Mg2Cu", "contact_structure": "relaxed from COD 1525235", "contact_space_group": "Fddd", "spin": "none, so any magnetic order is left out", "terminating_element": null, "segregated_element": null, "method": "Periodic cells of alternating semiconductor and contact, each with two interfaces and its own orientation of the contact, which takes the strain. The learned potential PET-MAD chose each cell's endings and arrangement. Our DFT code then relaxed all but the semiconductor's middle in r²SCAN (PAW, 480 eV). A barrier joins r²SCAN's Fermi level to the bulk's HSE06 band edges through the electrostatic potential in that middle, with spin–orbit coupling in the valence edge. It and the interface energy are means of the cell's two interfaces. The interface energy is against the bulk semiconductor and the strained contact, whose strain energy is the learned potential's, at the chemical potentials given, which are in the middle of any range that is left free, and against the pure element for any added atoms. That with no reservoir has each cell at the potentials that favour it least, of those that the two crystals allow. A relaxation has settled once its forces are under 0.12 eV/Å and the next step promises under 0.03 eV, or once they are under 0.35 eV/Å and two steps have gained under 0.03 eV.", "check_against_measurements": {"summary": "This method failed its comparison with measurements on such contacts. Against published barriers of 12 compound contacts on Si and Ge, half of them sputtered nitrides and most with one reading, it was 0.30 eV off (root mean square). The difference between two contacts was 0.36 eV off, which is worse than the 0.26 eV of predicting none, and had the right sign in only 7 of 18 pairs that differ by 0.2 eV or more. Three of the nitrides, including the worst miss, had an amorphous layer at the interface, which the calculation lacks, but it fails without them too. SiGe and interface energies are unchecked. So these values are this method's, and aren't known to be a real contact's.", "properties": {}}, "notes": ["with one cell, the barrier is that of the arrangement found, and another search could give a different one", "every interface is clean and at 0 K; the search lets the outer 3 to 4 Å of each crystal mix, which for a reactive metal can take up most or all of the contact, as that may be only 11 Å thick", "the search is short and can miss the lowest arrangement, and the barriers have no image lowering or band bending", "the k-mesh is shifted to leave out the zone's centre, so states at a band's very edge aren't sampled; a negative barrier means that the Fermi level lies in the band, and its size is rough", "VASP supplied the band edges' small steps from the k-mesh to the true extrema, and the spin–orbit shift"], "electron_barrier_eV": 0.64, "hole_barrier_eV": 0.48, "hse06_band_gap_eV": 1.12, "interface_energy_J_per_m2": 0.65, "interface_energy_with_no_reservoir_J_per_m2": 0.7, "values_are": "means over the cells", "cells_without_a_result": 0, "barrier_standard_error_eV": 0.14, "barrier_standard_error_is": "from the 0.14 eV by which such a contact's cells usually scatter", "chemical_potentials_against_the_elements_eV": {"Si": 0.0, "Mg": -0.07, "Cu": -0.15}, "cells": [{"contact_face": "(001)", "contact_strains_percent": [-1.5, -2.6], "area_angstrom2": 89.7, "formula": "Cu24Mg56Si112", "electron_barrier_eV": 0.64, "hole_barrier_eV": 0.48, "interface_energy_J_per_m2": 0.65, "k_mesh": [4, 4, 1], "largest_force_eV_per_angstrom": 0.036, "relaxation_settled": true, "thickest_mixed_layer_angstrom": 0.0, "contact_atoms": 80, "contact_atoms_over_3.6_angstrom_from_the_semiconductors": 58, "structure_from_the_learned_potential": {"lattice_angstrom": [[-1.923, 9.993, 0.0], [-7.693, -6.662, 0.0], [-0.97, -2.02, 40.945]], "species": ["Mg", "Mg", "Mg", "Mg", "Cu", "Cu", "Cu", "Cu", "Cu", "Cu", "Cu", "Cu", "Mg", "Mg", "Mg", "Mg", "Mg", "Mg", "Mg", "Mg", "Mg", "Mg", "Mg", "Mg", "Si", "Si", "Si", "Si", "Si", "Si", "Si", "Si", "Si", "Si", "Si", "Si", "Si", "Si", "Si", "Si", "Si", "Si", "Si", "Si", "Si", "Si", "Si", "Si", "Si", "Si", "Si", "Si", "Si", "Si", "Si", "Si", "Si", "Si", "Si", "Si", "Si", "Si", "Si", "Si", "Si", "Si", "Si", "Si", "Si", "Si", "Si", "Si", "Si", "Si", "Si", "Si", "Si", "Si", "Si", "Si", "Si", "Si", "Si", "Si", "Si", "Si", "Si", "Si", "Si", "Si", "Si", "Si", "Si", "Si", "Si", "Si", "Si", "Si", "Si", "Si", "Si", "Si", "Si", "Si", "Si", "Si", "Si", "Si", "Si", "Si", "Si", "Si", "Si", "Si", "Si", "Si", "Si", "Si", "Si", "Si", "Si", "Si", "Si", "Si", "Si", "Si", "Si", "Si", "Si", "Si", "Si", "Si", "Si", "Si", "Si", "Si", "Mg", "Mg", "Mg", "Mg", "Mg", "Mg", "Mg", "Mg", "Mg", "Mg", "Mg", "Mg", "Cu", "Cu", "Cu", "Cu", "Cu", "Cu", "Cu", "Cu", "Mg", "Mg", "Mg", "Mg", "Mg", "Mg", "Mg", "Mg", "Mg", "Mg", "Mg", "Mg", "Mg", "Mg", "Mg", "Mg", "Cu", "Cu", "Cu", "Cu", "Cu", "Cu", "Cu", "Cu", "Mg", "Mg", "Mg", "Mg", "Mg", "Mg", "Mg", "Mg", "Mg", "Mg", "Mg", "Mg"], "cartesian_positions_angstrom": [[-2.407, 5.243, -16.671], [-5.279, -3.094, -16.664], [-1.426, 0.282, -16.664], [-6.222, 1.949, -16.643], [-3.39, -1.402, -15.993], [-2.848, 7.731, -15.976], [-5.753, -0.537, -15.903], [-8.126, 0.25, -15.907], [-7.167, -4.763, -15.876], [-1.926, 2.786, -15.83], [-4.338, 3.628, -15.812], [-6.731, 4.401, -15.8], [-7.673, -2.248, -15.057], [-4.825, 6.092, -14.944], [-8.611, 2.722, -14.924], [-3.844, 1.136, -14.924], [-1.91, -1.107, -13.963], [-1.936, 6.66, -13.802], [-4.758, -1.705, -13.776], [-0.977, 1.62, -13.729], [-2.85, 3.896, -13.58], [-6.702, 0.466, -13.597], [-5.828, -4.481, -13.562], [-5.744, 3.333, -13.502], [-7.647, 2.224, -11.579], [-3.864, 2.231, -11.562], [-5.777, 5.547, -11.558], [-1.933, 5.536, -11.416], [-5.757, -1.107, -11.4], [-1.908, -1.087, -11.392], [-7.656, -4.448, -11.374], [-3.868, 6.659, -10.64], [-9.562, 3.31, -10.624], [-7.689, 0.018, -10.621], [-3.84, 0.036, -10.622], [-1.934, 3.307, -10.609], [-5.758, 3.339, -10.587], [-5.734, -3.332, -10.58], [-3.864, 6.658, -8.27], [-9.585, 3.313, -8.26], [-3.836, 0.028, -8.259], [-7.69, 0.009, -8.253], [-1.925, 3.328, -8.246], [-5.764, 3.336, -8.231], [-5.756, -3.329, -8.228], [-7.69, -2.217, -7.472], [-1.899, 1.104, -7.468], [-1.931, 7.762, -7.467], [-3.839, -2.201, -7.464], [-3.842, 4.447, -7.46], [-5.765, 1.113, -7.46], [-7.687, 4.442, -7.454], [-7.693, -2.221, -5.104], [-1.923, 7.773, -5.104], [-5.77, 1.11, -5.104], [-7.693, 4.442, -5.104], [-1.923, 1.11, -5.104], [-3.846, 4.442, -5.104], [-3.846, -2.221, -5.104], [-5.77, -1.11, -4.318], [-7.693, 2.221, -4.318], [-3.846, 2.221, -4.318], [-5.77, 5.552, -4.318], [-7.693, -4.442, -4.318], [-1.923, 5.552, -4.318], [-1.923, -1.11, -4.318], [-5.77, -1.11, -1.963], [-7.693, 2.221, -1.963], [-3.846, 2.221, -1.963], [-5.77, 5.552, -1.963], [-7.693, -4.442, -1.963], [-1.923, 5.552, -1.963], [-1.923, -1.11, -1.963], [-3.846, 0.0, -1.178], [-5.77, 3.331, -1.178], [-1.923, 3.331, -1.178], [-3.846, 6.662, -1.178], [-5.77, -3.331, -1.178], [-7.693, 0.0, -1.178], [-1.923, 9.993, -1.178], [-3.846, 0.0, 1.178], [-5.77, 3.331, 1.178], [-1.923, 3.331, 1.178], [-3.846, 6.662, 1.178], [-5.77, -3.331, 1.178], [-7.693, 0.0, 1.178], [-1.923, 9.993, 1.178], [-1.923, 1.11, 1.963], [-3.846, 4.442, 1.963], [-7.693, -2.221, 1.963], [-1.923, 7.773, 1.963], [-3.846, -2.221, 1.963], [-5.77, 1.11, 1.963], [-7.693, 4.442, 1.963], [-1.923, 1.11, 4.318], [-3.846, 4.442, 4.318], [-7.693, -2.221, 4.318], [-1.923, 7.773, 4.318], [-3.846, -2.221, 4.318], [-5.77, 1.11, 4.318], [-7.693, 4.442, 4.318], [-7.693, -4.442, 5.104], [-1.923, 5.552, 5.104], [-5.77, -1.11, 5.104], [-7.693, 2.221, 5.104], [-1.923, -1.11, 5.104], [-3.846, 2.221, 5.104], [-5.77, 5.552, 5.104], [-7.7, -4.442, 7.453], [-1.928, 5.549, 7.461], [-3.852, 2.214, 7.463], [-5.795, 5.56, 7.466], [-1.931, -1.124, 7.465], [-5.762, -1.097, 7.469], [-7.701, 2.218, 7.472], [-5.771, 3.336, 8.236], [-1.927, 3.325, 8.231], [-0.015, 0.002, 8.236], [-3.857, 6.64, 8.248], [-7.696, -0.009, 8.252], [-5.802, -3.312, 8.255], [-3.83, 0.004, 8.281], [-5.761, 3.36, 10.595], [-1.929, 3.317, 10.588], [-0.04, 0.006, 10.595], [-3.856, 6.632, 10.605], [-5.835, -3.314, 10.618], [-7.696, -0.007, 10.621], [-3.828, -0.003, 10.66], [-1.946, 7.767, 11.392], [-3.87, -2.269, 11.394], [-7.728, 4.444, 11.383], [-5.762, 1.14, 11.418], [-3.829, 4.438, 11.523], [-7.743, -2.214, 11.58], [-1.92, 1.113, 11.585], [-1.956, 3.455, 13.493], [-4.857, 2.912, 13.571], [-7.612, -5.357, 13.572], [-8.663, -0.351, 13.596], [-6.689, 5.234, 13.681], [-2.896, 8.511, 13.752], [-5.754, 0.17, 13.851], [-3.837, -2.046, 13.952], [-2.848, 0.728, 14.908], [-6.76, -2.565, 14.913], [-3.831, 5.692, 14.943], [-7.697, 2.409, 15.043], [-0.95, 2.418, 15.791], [-3.344, 3.191, 15.8], [-5.756, 4.049, 15.806], [-6.266, -5.059, 15.855], [-1.915, 7.364, 15.899], [-7.25, -0.096, 15.92], [-2.353, -1.766, 15.978], [-4.815, -0.911, 15.982], [-1.456, 4.867, 16.641], [-0.469, -0.072, 16.653], [-4.325, -3.448, 16.662], [-5.271, 1.583, 16.664], [-6.252, -1.196, 18.205], [-2.39, 2.11, 18.142], [-7.2, 3.801, 18.144], [-3.342, 7.11, 18.205], [-3.367, -0.672, 18.219], [-7.229, -3.981, 18.16], [-4.33, 4.325, 18.129], [-8.181, 1.019, 18.195], [-1.443, 4.896, 19.674], [-5.285, 1.569, 19.689], [-0.478, -0.098, 19.683], [-4.332, -3.429, 19.682], [-6.739, -2.598, 20.442], [-2.883, 0.737, 20.46], [-7.687, 2.408, 20.452], [-3.847, 5.723, 20.428], [-4.807, -0.922, 20.51], [-0.967, 2.394, 20.484], [-5.772, 4.064, 20.476], [-1.916, 7.398, 20.496], [-7.21, -0.095, 21.267], [-3.368, 3.231, 21.248], [-6.253, -5.096, 21.253], [-2.398, -1.765, 21.259], [-5.306, -2.315, 22.73], [-1.452, 0.996, 22.787], [-6.262, 2.687, 22.795], [-2.395, 5.992, 22.737], [-8.162, -2.885, 22.753], [-4.323, 0.471, 22.808], [-9.114, 2.116, 22.774], [-5.277, 5.468, 22.723]]}, "structure_relaxed_in_r2scan": {"lattice_angstrom": [[-1.923, 9.993, 0.0], [-7.693, -6.662, 0.0], [-0.983, -2.047, 40.987]], "species": ["Mg", "Mg", "Mg", "Mg", "Cu", "Cu", "Cu", "Cu", "Cu", "Cu", "Cu", "Cu", "Mg", "Mg", "Mg", "Mg", "Mg", "Mg", "Mg", "Mg", "Mg", "Mg", "Mg", "Mg", "Si", "Si", "Si", "Si", "Si", "Si", "Si", "Si", "Si", "Si", "Si", "Si", "Si", "Si", "Si", "Si", "Si", "Si", "Si", "Si", "Si", "Si", "Si", "Si", "Si", "Si", "Si", "Si", "Si", "Si", "Si", "Si", "Si", "Si", "Si", "Si", "Si", "Si", "Si", "Si", "Si", "Si", "Si", "Si", "Si", "Si", "Si", "Si", "Si", "Si", "Si", "Si", "Si", "Si", "Si", "Si", "Si", "Si", "Si", "Si", "Si", "Si", "Si", "Si", "Si", "Si", "Si", "Si", "Si", "Si", "Si", "Si", "Si", "Si", "Si", "Si", "Si", "Si", "Si", "Si", "Si", "Si", "Si", "Si", "Si", "Si", "Si", "Si", "Si", "Si", "Si", "Si", "Si", "Si", "Si", "Si", "Si", "Si", "Si", "Si", "Si", "Si", "Si", "Si", "Si", "Si", "Si", "Si", "Si", "Si", "Si", "Si", "Mg", "Mg", "Mg", "Mg", "Mg", "Mg", "Mg", "Mg", "Mg", "Mg", "Mg", "Mg", "Cu", "Cu", "Cu", "Cu", "Cu", "Cu", "Cu", "Cu", "Mg", "Mg", "Mg", "Mg", "Mg", "Mg", "Mg", "Mg", "Mg", "Mg", "Mg", "Mg", "Mg", "Mg", "Mg", "Mg", "Cu", "Cu", "Cu", "Cu", "Cu", "Cu", "Cu", "Cu", "Mg", "Mg", "Mg", "Mg", "Mg", "Mg", "Mg", "Mg", "Mg", "Mg", "Mg", "Mg"], "cartesian_positions_angstrom": [[-2.403, 5.251, -16.682], [-5.274, -3.073, -16.673], [-1.432, 0.293, -16.682], [-6.223, 1.963, -16.653], [-3.393, -1.374, -16.001], [-2.85, 7.735, -15.976], [-5.749, -0.513, -15.902], [-8.122, 0.251, -15.914], [-7.162, -4.761, -15.902], [-1.928, 2.796, -15.827], [-4.347, 3.647, -15.828], [-6.742, 4.408, -15.809], [-7.684, -2.243, -15.038], [-4.825, 6.096, -14.894], [-8.596, 2.72, -14.883], [-3.847, 1.168, -14.846], [-1.902, -1.101, -13.939], [-1.951, 6.669, -13.786], [-4.742, -1.663, -13.746], [-0.967, 1.628, -13.726], [-2.842, 3.896, -13.574], [-6.71, 0.454, -13.564], [-5.836, -4.452, -13.54], [-5.759, 3.347, -13.495], [-7.663, 2.216, -11.547], [-3.877, 2.214, -11.539], [-5.775, 5.544, -11.535], [-1.931, 5.521, -11.41], [-5.769, -1.126, -11.374], [-1.922, -1.097, -11.371], [-7.653, -4.458, -11.366], [-3.864, 6.648, -10.636], [-9.577, 3.302, -10.614], [-7.695, 0.006, -10.619], [-3.851, 0.022, -10.61], [-1.935, 3.29, -10.622], [-5.768, 3.331, -10.587], [-5.736, -3.346, -10.573], [-3.861, 6.653, -8.269], [-9.593, 3.309, -8.253], [-3.841, 0.021, -8.252], [-7.693, 0.004, -8.251], [-1.929, 3.323, -8.252], [-5.769, 3.331, -8.229], [-5.756, -3.337, -8.224], [-7.691, -2.223, -7.476], [-1.905, 1.103, -7.469], [-1.931, 7.758, -7.466], [-3.838, -2.208, -7.464], [-3.844, 4.441, -7.461], [-5.767, 1.108, -7.46], [-7.69, 4.435, -7.452], [-7.693, -2.221, -5.104], [-1.923, 7.773, -5.104], [-5.77, 1.11, -5.104], [-7.693, 4.442, -5.104], [-1.923, 1.11, -5.104], [-3.846, 4.442, -5.104], [-3.846, -2.221, -5.104], [-5.77, -1.11, -4.318], [-7.693, 2.221, -4.318], [-3.846, 2.221, -4.318], [-5.77, 5.552, -4.318], [-7.693, -4.442, -4.318], [-1.923, 5.552, -4.318], [-1.923, -1.11, -4.318], [-5.77, -1.11, -1.963], [-7.693, 2.221, -1.963], [-3.846, 2.221, -1.963], [-5.77, 5.552, -1.963], [-7.693, -4.442, -1.963], [-1.923, 5.552, -1.963], [-1.923, -1.11, -1.963], [-3.846, 0.0, -1.178], [-5.77, 3.331, -1.178], [-1.923, 3.331, -1.178], [-3.846, 6.662, -1.178], [-5.77, -3.331, -1.178], [-7.693, 0.0, -1.178], [-1.923, 9.993, -1.178], [-3.846, 0.0, 1.178], [-5.77, 3.331, 1.178], [-1.923, 3.331, 1.178], [-3.846, 6.662, 1.178], [-5.77, -3.331, 1.178], [-7.693, 0.0, 1.178], [-1.923, 9.993, 1.178], [-1.923, 1.11, 1.963], [-3.846, 4.442, 1.963], [-7.693, -2.221, 1.963], [-1.923, 7.773, 1.963], [-3.846, -2.221, 1.963], [-5.77, 1.11, 1.963], [-7.693, 4.442, 1.963], [-1.923, 1.11, 4.318], [-3.846, 4.442, 4.318], [-7.693, -2.221, 4.318], [-1.923, 7.773, 4.318], [-3.846, -2.221, 4.318], [-5.77, 1.11, 4.318], [-7.693, 4.442, 4.318], [-7.693, -4.442, 5.104], [-1.923, 5.552, 5.104], [-5.77, -1.11, 5.104], [-7.693, 2.221, 5.104], [-1.923, -1.11, 5.104], [-3.846, 2.221, 5.104], [-5.77, 5.552, 5.104], [-7.697, -4.435, 7.45], [-1.927, 5.554, 7.46], [-3.85, 2.22, 7.462], [-5.791, 5.564, 7.465], [-1.933, -1.118, 7.464], [-5.762, -1.092, 7.465], [-7.7, 2.226, 7.473], [-5.769, 3.342, 8.24], [-1.923, 3.33, 8.228], [-0.017, 0.01, 8.229], [-3.855, 6.646, 8.243], [-7.694, -0.002, 8.245], [-5.797, -3.305, 8.248], [-3.833, 0.01, 8.277], [-5.763, 3.379, 10.602], [-1.92, 3.326, 10.587], [-0.042, 0.022, 10.58], [-3.847, 6.648, 10.594], [-5.824, -3.302, 10.607], [-7.692, 0.005, 10.61], [-3.836, 0.011, 10.649], [-1.933, 7.791, 11.358], [-3.858, -2.251, 11.369], [-7.735, 4.459, 11.366], [-5.766, 1.158, 11.404], [-3.816, 4.455, 11.497], [-7.727, -2.2, 11.551], [-1.925, 1.116, 11.56], [-1.943, 3.451, 13.486], [-4.856, 2.912, 13.561], [-7.606, -5.388, 13.544], [-8.654, -0.329, 13.562], [-6.7, 5.215, 13.676], [-2.916, 8.476, 13.718], [-5.735, 0.159, 13.823], [-3.846, -2.057, 13.929], [-2.844, 0.724, 14.855], [-6.775, -2.564, 14.865], [-3.83, 5.658, 14.871], [-7.688, 2.405, 15.021], [-0.94, 2.411, 15.795], [-3.332, 3.171, 15.814], [-5.756, 4.038, 15.8], [-6.274, -5.06, 15.877], [-1.924, 7.341, 15.892], [-7.254, -0.097, 15.916], [-2.354, -1.791, 15.981], [-4.816, -0.917, 15.973], [-1.455, 4.858, 16.639], [-0.473, -0.09, 16.653], [-4.318, -3.459, 16.671], [-5.276, 1.577, 16.664], [-6.249, -1.198, 18.205], [-2.382, 2.102, 18.141], [-7.188, 3.786, 18.134], [-3.344, 7.114, 18.229], [-3.374, -0.683, 18.218], [-7.226, -3.989, 18.176], [-4.33, 4.322, 18.114], [-8.183, 1.01, 18.195], [-1.444, 4.892, 19.681], [-5.284, 1.568, 19.686], [-0.48, -0.107, 19.684], [-4.334, -3.428, 19.687], [-6.749, -2.603, 20.442], [-2.878, 0.735, 20.462], [-7.68, 2.409, 20.45], [-3.858, 5.707, 20.433], [-4.8, -0.917, 20.535], [-0.973, 2.384, 20.515], [-5.776, 4.054, 20.503], [-1.909, 7.392, 20.528], [-7.211, -0.1, 21.288], [-3.371, 3.222, 21.276], [-6.253, -5.097, 21.28], [-2.4, -1.775, 21.283], [-5.311, -2.328, 22.74], [-1.471, 1.001, 22.829], [-6.274, 2.685, 22.831], [-2.404, 5.987, 22.77], [-8.164, -2.884, 22.779], [-4.327, 0.465, 22.846], [-9.124, 2.115, 22.785], [-5.278, 5.47, 22.753]]}}], "notes_on_the_results": {"notes": ["the search could add or remove atoms at the chemical potentials given, as if from a reservoir, and the interface energy includes what that gained; had the two crystals been their only source, with pure elements left over, the same cells would give 0.70 J/m², or less if those elements reacted in turn"]}, "run_times": ["structure search with the learned potential PET-MAD (192 atoms): 1,756 s on 16 vCPUs (AMD EPYC).", "r²SCAN relaxation in our DFT code (192 atoms): 282 s on 16 vCPUs (Intel Xeon).", "r²SCAN single point in our DFT code (192 atoms): 1,708 s on 16 vCPUs (AMD EPYC)."]}